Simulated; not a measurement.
{"formula": "TlFe2S2", "space_group": "Cmcm", "property": "electric field gradients and quadrupole couplings", "method": {"name": "r²SCAN", "program": "dft", "known_error": "In our tests on 74 crystals, none a known magnet or with a U, 83 quadrupole couplings lay typically 10% from the measured ones, but small ones can be far off, and in four salts with nearly degenerate d orbitals Fe's Mössbauer splittings were mostly 1.6 to 3 times too large."}, "notes": ["The gradients are for atoms at rest. Vzz is the tensor's principal value of largest size. A coupling is the size of eQVzz/h, for the isotope's tabulated quadrupole moment Q (Stone, IAEA, INDC(NDS)-0833, 2021). A site's number counts its element's sites in the structure's order.", "Spin–orbit coupling is left out, which can move the gradients at and beside Tl. In our tests it moved some heavy elements' by next to nothing, and Bi's in Bi₂Se₃ by over half.", "We haven't compared a gradient at Tl with measurement, so the known error doesn't cover it.", "The gradients are those of the magnetic state, whose order, uneven filling of the orbitals or slight distortion can give a site a gradient or an asymmetry that the structure's symmetry forbids. Where it makes a site's atoms differ, the largest is given. An NQR line leaves out the hyperfine field of that order, which would split it.", "The remaining notes are on the crystal's structure and ground state.", "In square sheets of Fe in tetrahedra, r²SCAN gives moments that are too large, and often a gap. Real crystals with such sheets are mostly metals, with smaller moments or, as in FeSe and LiFeAs, no magnetic order.", "r²SCAN can choose the wrong magnetic order, or give one to a crystal that really has none.", "r²SCAN puts the magnetic metals Cr, Fe and Co too low in energy beside many of their compounds, so this crystal's energy above the hull may be too high."], "caution": "Some of these results are doubtful; see the notes after them.", "values": {"sites": {"Tl": {"Vzz_1e21_V_per_m2": -0.77, "asymmetry": 0.93}, "Fe": {"Vzz_1e21_V_per_m2": -2.67, "asymmetry": 0.14}, "S1": {"Vzz_1e21_V_per_m2": 1.31, "asymmetry": 0.26, "Vzz_axis": "along a", "isotope": "33S", "quadrupole_coupling_size_MHz": 2.2, "highest_NQR_line_MHz": 1.11}, "S2": {"Vzz_1e21_V_per_m2": -0.94, "asymmetry": 0.96, "Vzz_axis": "along a", "isotope": "33S", "quadrupole_coupling_size_MHz": 1.58, "highest_NQR_line_MHz": 0.902}}}, "structure": {"cell": {"a": 5.352, "b": 13.773, "c": 5.327}, "sites": [["Tl", "4c", 0, 0.2444, 0.25], ["Fe", "8e", 0.2325, 0, 0], ["S", "4c", 0, 0.5935, 0.25], ["S", "4c", 0, 0.8894, 0.25]], "relaxed_in": "r²SCAN", "starting_structure": "a calculated one from the Materials Project"}, "ground_state": {"method": "r²SCAN", "program": "dft", "energy_above_hull_meV_per_atom": 19, "magnetic_order": "antiferromagnetic", "kind_of_order_is_decided_in_this_method": false}, "notes_on_the_results": {"notes": ["By Löwdin's projections, S1's p orbital along the axis of Vzz holds 1.59 electrons, and the two across it 1.62 each on average; S2's p orbital along the axis of Vzz holds 1.62 electrons, and the two across it 1.59 each on average. These counts move charge from anions to cations, so they compare only between sites with like neighbours, and to about 0.03 electron. In our tests an imbalance of under 0.2 electron followed the gradient poorly.", "Where the asymmetry is near 1, Vzz's sign and axis say little.", "The remaining notes are on the crystal's structure and ground state.", "The crystal's relaxation began in space group I4/mmm with 5 atoms in the primitive cell, and didn't keep that symmetry.", "The magnetic order is undecided, since the states that were compared may fill their orbitals differently.", "Against the structure on which the magnetic orders were first compared, the lowest one's relaxation strains the crystal by up to 2.0% and shifts atoms by up to 0.16 Å."]}, "run_times": {"this_property": ["r²SCAN single point with electric field gradients (20 atoms, 96 k-points, spin-polarised): 22 s on 16 vCPUs (AMD EPYC).", "r²SCAN single point (20 atoms, 96 k-points, spin-polarised): 33 s on 16 vCPUs (AMD EPYC).", "Together these used 15 vCPU-minutes."]}}